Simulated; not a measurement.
{"formula": "CaWO4", "space_group": "I4_1/a", "property": "the elastic constants, and the bulk, shear and Young's moduli", "method": {"name": "small strains, starting from the crystal as relaxed in MS2", "program": "VASP 6.6.1", "run_in": "MS2", "as_run": ["VASP strained the relaxed crystal, in MS2."], "in_general": "The cell is strained slightly along each independent direction, its atoms are relaxed, and the elastic constants are read from the stresses, in the ground state's own method and magnetic order. The moduli are Hill's means for a dense polycrystal at 0 K. They say how a perfect crystal gives at first, and nothing of when it yields or breaks. Our DFT code, VASP or ABINIT gives the forces and stresses, and our own scripts fit the constants to them. Outside our DFT code they also relax the atoms, and they correct VASP's stress for its cutoff."}, "notes": ["VASP strained the relaxed crystal, in MS2."], "values": {"bulk_modulus_in_GPa": 82, "shear_modulus_in_GPa": 35, "Young's_modulus_in_GPa": 92}, "structure": {"origin_choice": 2, "cell": {"a": 5.244, "c": 11.337}, "sites": [["Ca", "4a", 0, 0.25, 0.125], ["W", "4b", 0, 0.25, 0.625], ["O", "16f", 0.1533, 0.0084, 0.7112]], "relaxed_in": "MS2", "starting_structure": "a measured one from the Crystallography Open Database"}, "notes_on_the_results": {"notes": ["Elastic constants in GPa (atoms relaxed under strains of about 1%, x along a and y in the plane of a and b): C₁₁ = 145, C₁₂ = 65.9, C₁₃ = 46.8, C₃₃ = 129, C₄₄ = 31.5, C₆₆ = 38.6, C₁₆ = −19.6.", "A polycrystal, by Hill's mean: bulk modulus 81.5 GPa, shear modulus 35.1 GPa, Young's modulus 92.1 GPa, Poisson's ratio 0.31."]}, "run_times": {"this_calculation": ["The learned potential PET-OMat, finite-difference Hessian to precondition DFT's relaxation, 5 runs (12 atoms): 8 to 11 s each on 4 vCPUs (Intel Xeon), summing to 49 s.", "VASP, MS2 relaxation in a fixed cell for the elastic constants, 5 runs (12 atoms, 128 k-points): from 1.9 min (2 steps) to 9.9 min (6 steps) on 16 vCPUs, summing to 26 min.", "Together these used 7.0 vCPU-hours."]}}